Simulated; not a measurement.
{"formula": "SrZnOS", "space_group": "P2_12_12_1", "property": "electric field gradients and quadrupole couplings", "method": {"name": "r²SCAN", "program": "dft", "known_error": "In our tests on 74 crystals, 83 quadrupole couplings of various elements lay typically 10% from the measured ones, and within 25% four times in five, though small ones can be far off."}, "notes": ["The gradients are for atoms at rest. Vzz is the tensor's principal value of largest size. A coupling is the size of eQVzz/h, for the isotope's tabulated quadrupole moment Q (Stone, IAEA, INDC(NDS)-0833, 2021).", "The remaining notes are on the crystal's structure and ground state.", "The gap in r²SCAN is typically 20 to 30% too narrow, by our tests."], "structure": {"cell": {"a": 5.942, "b": 6.692, "c": 7.617}, "sites": [["Sr", "4a", 0.0978, 0.022, 0.1415], ["Zn", "4a", 0.0777, 0.6616, 0.8882], ["O", "4a", 0.1334, 0.208, 0.4156], ["S", "4a", 0.1126, 0.3186, 0.8473]], "relaxed_in": "r²SCAN", "starting_structure": "a calculated one from the Open Quantum Materials Database"}, "values": {"sites": {"Sr": {"Vzz_1e21_V_per_m2": -6.55, "asymmetry": 0.29, "isotope": "87Sr", "quadrupole_coupling_size_MHz": 48.3, "highest_NQR_line_MHz": 8.0}, "Zn": {"Vzz_1e21_V_per_m2": -3.56, "asymmetry": 0.7, "Vzz_axis": "at 23° to its shortest bond (to O)", "isotope": "67Zn", "quadrupole_coupling_size_MHz": 10.5, "highest_NQR_line_MHz": 2.93}, "O": {"Vzz_1e21_V_per_m2": 6.73, "asymmetry": 0.24, "isotope": "17O", "quadrupole_coupling_size_MHz": 4.16, "highest_NQR_line_MHz": 1.24}, "S": {"Vzz_1e21_V_per_m2": 6.57, "asymmetry": 0.77, "isotope": "33S", "quadrupole_coupling_size_MHz": 11.0, "highest_NQR_line_MHz": 6.04}}}, "ground_state": {"method": "r²SCAN", "program": "dft", "energy_above_hull_meV_per_atom": 42, "magnetic_order": "none"}, "notes_on_the_results": {"notes": ["The remaining notes are on the crystal's structure and ground state.", "The crystal lies 42 meV per atom above another structure of this formula, one from OQMD in space group P6_3mc."]}, "run_times": {"this_property": ["r²SCAN single point with electric field gradients (16 atoms, 144 k-points): 43 s on 4 vCPUs (Intel Xeon)."]}}